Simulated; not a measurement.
{"formula": "FrLiWO4", "space_group": "I-4", "property": "spin–orbit splittings at the band edges", "method": {"name": "r²SCAN with spin–orbit coupling", "program": "dft", "known_error": "In our tests on 11 semiconductors with no atom heavier than tellurium, r²SCAN's split-off energies were typically 5% under the measured ones (in Carrier and Wei, arXiv:cond-mat/0403409), while its gaps are usually too narrow, and its spin splittings have had only one test against measurement (Sakano et al., arXiv:1205.3005)."}, "notes": ["The bands, and so the gap, were made self-consistent with spin–orbit coupling, with no atom moved.", "The remaining notes are on the crystal's structure and ground state.", "Nearly all the compounds of Fr from which the hull is built are copies of like elements' compounds, so a missing competing phase is likelier than usual.", "In our tests on oxides, the gap in r²SCAN with a U missed measured ones by 0.5 eV on average, and was about as often too wide as too narrow."], "structure": {"cell": {"a": 5.974, "c": 8.388}, "sites": [["Fr", "2a", 0, 0, 0], ["Li", "2c", 0, 0.5, 0.25], ["W", "2b", 0, 0, 0.5], ["O", "8g", 0.0438, 0.2391, 0.3776]], "relaxed_in": "r²SCAN+U (U = 3 eV on W)", "starting_structure": "a guess, made by putting other elements into another crystal's structure, with its cell estimated from like compounds, by learned potentials and a fit to DFT's volumes"}, "values": {"r²SCAN_gap_without_the_coupling_eV": 5.0, "r²SCAN_gap_with_the_coupling_eV": 4.99, "valence_top_at": "Γ", "conduction_bottom_at": "Γ", "valence_spin_splitting_meV": 1, "valence_spin_splitting_coefficient_α_eV_Å": "under 0.05", "conduction_spin_splitting_meV": 0, "conduction_spin_splitting_coefficient_α_eV_Å": "under 0.05"}, "ground_state": {"method": "r²SCAN+U", "program": "dft", "energy_above_hull_meV_per_atom": 0, "magnetic_order": "none"}, "notes_on_the_results": {"notes": ["Without the coupling, the valence edge at Γ has three levels within 59 meV. With it, the second pair of levels there lies 16 meV lower than the first, and the third 72 meV lower. The closest fit to one threefold level has a split-off energy of 30 meV. That doesn't count as a value, since unrelated levels can fit so small an energy by chance.", "Without the coupling, the conduction edge isn't a threefold level that lies clear of the other bands, so it gets no split-off energy.", "Spins at the valence edge: the band's two branches lie 1.1 meV apart. The edge lies 0.015 Å⁻¹ from Γ, where time reversal makes them meet, and under 1 meV higher than the band there. Near Γ they have no splitting that is linear in k, or one with a coefficient under 0.05 eV Å. The fit gives about 0.034, which is too small to be resolved here.", "Spins at the conduction edge: the band's two branches lie within 1 meV of each other. Near Γ they have no splitting that is linear in k, or one with a coefficient under 0.05 eV Å."]}, "run_times": {"this_property": ["r²SCAN single point, 2 runs (7 atoms): 7 s (4×4×4 k-mesh) and 16 s (7×7×7 k-mesh) on 4 vCPUs (Intel Xeon).", "r²SCAN single point with band energies, 2 runs (7 atoms, 4×4×4 k-mesh): 7 s (bands at 3 k-points) and 14 s (bands at 75 k-points) on 4 vCPUs (Intel Xeon).", "r²SCAN+SOC single point with band energies (7 atoms, 4×4×4 k-mesh, with a search for the band edges over many further k-points): 30 s on 16 vCPUs (Intel Xeon).", "Together these used 11 vCPU-minutes."]}}